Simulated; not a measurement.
{"material": "amorphous Si₀.₉Y₀.₁O₁.₉₅ on monolayer WS₂", "family": "amorphous insulators on monolayer channels", "design": {"channel": "WS2", "host": "Si", "guest": "Y", "share": 0.1, "nitrogen": 0}, "what": "one cell of amorphous Si₀.₉Y₀.₁O₁.₉₅", "formula": "Y4O76Si35", "method": "Quenched from the melt with the learned potential PET-MAD, which also gave the vibrations, and relaxed with its cell in r²SCAN (our DFT code). The gap with vibrations is from one snapshot, so its difference from the gap at rest is noisy. A gap is at Γ. It passes over one filled level for every 20 anions, and up to as many empty ones that are spread over fewer than ten atoms. The optical permittivity is from r²SCAN in VASP.", "check_against_measurements": {"summary": "This method failed its check, against 20 barriers for holes by photoemission on MoS₂ and WS₂ of one or more layers. A change of insulator was 1.31 eV off (root mean square), where 0.5 was allowed and predicting no change gives 1.28. The values were 1.0 eV off, and the worst, one each of TiO₂ and ZnO, 2.5 eV. Three changes of channel on silica were 0.95 eV off, against 0.57. Six conduction edges by internal photoemission were from 0.4 eV too low to 1.4 eV too high. These figures are from before hydrogen was tethered to the anions in the melt. The channel's gap, which the barrier for electrons subtracts, is unchecked, as are the density, the permittivity and the bonds.", "properties": {}}, "caveats": ["By our own rule, a cell is partly crystallised if its cations' strongest Bragg peak is over half a perfect crystal's. Glassy ones have 0.15 to 0.4 of it, and some lie between.", "The hybrid's gaps of these glasses can miss those of real films by about 2 eV either way. Silica's is 9.9 eV against a measured 8.9 (Afanas'ev and Stesmans, 2000)."], "quench_ps": 13.8, "partly_crystallised": false, "density_g_cm3": 2.375, "optical_permittivity_zz": 2.165, "gap_ev": {"r2scan": 5.603, "hse06": 6.71, "dielectric_dependent_pbe0": 9.595, "dielectric_dependent_pbe0_with_vibrations": 9.812}, "cations": {"Si": {"anions_around": 4.0, "median_bond_angstrom": 1.618}, "Y": {"anions_around": 5.5, "median_bond_angstrom": 2.257}}, "largest_force_left_ev_angstrom": 0.031, "structure_from_learned_potential": {"lattice_angstrom": [[12.115, 0.0, 0.0], [0.0, 12.115, 0.0], [0.0, 0.0, 12.115]], "sites_fractional": [["Si", 0.5197, 0.2084, 0.5539], ["O", 0.2266, 0.9616, 0.7254], ["O", 0.7846, 0.7586, 0.3552], ["O", 0.4662, 0.3237, 0.5972], ["O", 0.4866, 0.5341, 0.6567], ["O", 0.9303, 0.0583, 0.7494], ["Si", 0.0411, 0.5703, 0.3393], ["Si", 0.674, 0.5725, 0.1745], ["O", 0.1479, 0.553, 0.4213], ["Y", 0.5819, 0.993, 0.2393], ["O", 0.1538, 0.7771, 0.8069], ["O", 0.2509, 0.0219, 0.1439], ["Si", 0.2702, 0.5877, 0.9371], ["Y", 0.2391, 0.8701, 0.0518], ["O", 0.5343, 0.249, 0.0512], ["O", 0.6188, 0.2274, 0.4669], ["O", 0.9052, 0.7758, 0.1662], ["Y", 0.2618, 0.6131, 0.1887], ["O", 0.822, 0.1523, 0.4414], ["O", 0.4256, 0.8652, 0.6089], ["Si", 0.4009, 0.831, 0.299], ["Si", 0.8114, 0.3065, 0.9376], ["O", 0.9608, 0.4605, 0.3285], ["O", 0.1406, 0.5907, 0.9006], ["Si", 0.6712, 0.5186, 0.9338], ["Si", 0.9429, 0.1927, 0.7456], ["O", 0.0928, 0.6074, 0.2245], ["O", 0.214, 0.3059, 0.9242], ["O", 0.9559, 0.677, 0.8341], ["O", 0.3657, 0.518, 0.2859], ["O", 0.2624, 0.1254, 0.3445], ["O", 0.9367, 0.2123, 0.1765], ["O", 0.6325, 0.0496, 0.0754], ["O", 0.215, 0.1763, 0.5455], ["Si", 0.2978, 0.1015, 0.4726], ["Si", 0.4466, 0.4514, 0.5593], ["O", 0.3562, 0.7866, 0.4187], ["O", 0.7832, 0.502, 0.2085], ["O", 0.0299, 0.877, 0.6682], ["Si", 0.1433, 0.2728, 0.4863], ["Si", 0.2296, 0.3581, 0.046], ["O", 0.7689, 0.3397, 0.3517], ["Si", 0.3231, 0.0672, 0.2414], ["O", 0.0683, 0.2244, 0.7801], ["O", 0.4339, 0.1409, 0.2054], ["O", 0.8205, 0.9136, 0.6297], ["Si", 0.2945, 0.0127, 0.8296], ["Si", 0.485, 0.4697, 0.3101], ["O", 0.0309, 0.2229, 0.4364], ["O", 0.1122, 0.3514, 0.1111], ["Si", 0.5273, 0.0729, 0.7688], ["Si", 0.9376, 0.8384, 0.052], ["Si", 0.1339, 0.2018, 0.8939], ["Si", 0.4754, 0.595, 0.7751], ["O", 0.9189, 0.2319, 0.6206], ["Si", 0.7836, 0.7897, 0.2252], ["O", 0.6315, 0.8064, 0.6089], ["O", 0.2205, 0.3438, 0.3989], ["Si", 0.9353, 0.1629, 0.5066], ["Si", 0.7607, 0.7951, 0.6389], ["Si", 0.0741, 0.7051, 0.8852], ["O", 0.3116, 0.7897, 0.208], ["Si", 0.1573, 0.8522, 0.6966], ["O", 0.0445, 0.187, 0.9915], ["O", 0.2889, 0.6918, 0.0168], ["O", 0.5886, 0.1294, 0.8733], ["O", 0.8551, 0.2519, 0.8251], ["O", 0.2207, 0.791, 0.5956], ["O", 0.8444, 0.8081, 0.9595], ["O", 0.9744, 0.0387, 0.5378], ["O", 0.319, 0.4874, 0.5429], ["O", 0.3567, 0.5722, 0.8371], ["O", 0.969, 0.6635, 0.4037], ["O", 0.7478, 0.9178, 0.2156], ["O", 0.6265, 0.5263, 0.0584], ["O", 0.0581, 0.7841, 0.9998], ["Si", 0.8399, 0.6685, 0.4361], ["O", 0.2767, 0.9734, 0.4976], ["O", 0.7042, 0.7016, 0.1621], ["Y", 0.8242, 0.0789, 0.1417], ["O", 0.5094, 0.4613, 0.4422], ["O", 0.7195, 0.3971, 0.9083], ["O", 0.3281, 0.301, 0.1142], ["O", 0.8216, 0.7065, 0.5619], ["O", 0.5652, 0.1385, 0.6588], ["O", 0.7468, 0.2065, 0.0058], ["O", 0.5284, 0.8205, 0.2718], ["O", 0.5569, 0.9419, 0.7617], ["O", 0.911, 0.3531, 0.0128], ["O", 0.4255, 0.1349, 0.4922], ["O", 0.395, 0.0864, 0.7813], ["O", 0.2064, 0.0921, 0.8907], ["O", 0.6917, 0.1408, 0.2771], ["Si", 0.4504, 0.2659, 0.1547], ["Si", 0.001, 0.2771, 0.0829], ["O", 0.7866, 0.5464, 0.421], ["O", 0.3319, 0.9214, 0.9162], ["O", 0.5791, 0.5519, 0.2642], ["O", 0.498, 0.3487, 0.2473], ["Si", 0.9388, 0.9712, 0.6471], ["O", 0.5711, 0.5444, 0.8518], ["Si", 0.831, 0.7109, 0.8698], ["Si", 0.8258, 0.4571, 0.3277], ["Si", 0.6178, 0.1568, 0.9998], ["Si", 0.2075, 0.4525, 0.4815], ["O", 0.771, 0.6049, 0.9198], ["O", 0.7634, 0.753, 0.7652], ["O", 0.3965, 0.9689, 0.3003], ["O", 0.4936, 0.727, 0.7615], ["Si", 0.7221, 0.2179, 0.3815], ["O", 0.9464, 0.9671, 0.0706], ["O", 0.2718, 0.4866, 0.031], ["Si", 0.5269, 0.8337, 0.6877], ["Si", 0.3205, 0.852, 0.5293], ["O", 0.126, 0.3818, 0.5663]]}, "structure_after_r2scan": {"lattice_angstrom": [[12.05, -0.12, 0.152], [-0.12, 12.132, -0.218], [0.152, -0.218, 12.225]], "sites_fractional": [["Si", 0.5203, 0.211, 0.5581], ["O", 0.2256, 0.9521, 0.7266], ["O", 0.7993, 0.7693, 0.3492], ["O", 0.4644, 0.3267, 0.5982], ["O", 0.4885, 0.5364, 0.6576], ["O", 0.9332, 0.0641, 0.7522], ["Si", 0.046, 0.5681, 0.3406], ["Si", 0.6732, 0.5702, 0.1762], ["O", 0.1439, 0.5443, 0.4268], ["Y", 0.5862, 0.995, 0.2352], ["O", 0.1493, 0.7619, 0.7905], ["O", 0.2496, 0.0184, 0.151], ["Si", 0.2692, 0.5856, 0.9375], ["Y", 0.238, 0.8667, 0.0563], ["O", 0.534, 0.2478, 0.0532], ["O", 0.623, 0.2294, 0.4732], ["O", 0.9094, 0.7798, 0.1539], ["Y", 0.2728, 0.613, 0.188], ["O", 0.8244, 0.1575, 0.4416], ["O", 0.4213, 0.8484, 0.6114], ["Si", 0.4054, 0.8338, 0.2964], ["Si", 0.811, 0.3126, 0.9382], ["O", 0.9591, 0.4627, 0.3215], ["O", 0.1402, 0.5876, 0.9018], ["Si", 0.6659, 0.5195, 0.9369], ["Si", 0.9472, 0.1979, 0.746], ["O", 0.1053, 0.6049, 0.2297], ["O", 0.22, 0.3013, 0.9255], ["O", 0.9539, 0.6644, 0.8338], ["O", 0.3645, 0.5195, 0.2911], ["O", 0.2617, 0.1182, 0.3539], ["O", 0.932, 0.2214, 0.1735], ["O", 0.6344, 0.0521, 0.0728], ["O", 0.217, 0.1755, 0.5524], ["Si", 0.3005, 0.099, 0.4788], ["Si", 0.4444, 0.4524, 0.5613], ["O", 0.3592, 0.7889, 0.4135], ["O", 0.7784, 0.4941, 0.2037], ["O", 0.0253, 0.8782, 0.6697], ["Si", 0.1469, 0.2664, 0.4899], ["Si", 0.232, 0.3584, 0.0457], ["O", 0.7684, 0.3437, 0.3555], ["Si", 0.3232, 0.0662, 0.2462], ["O", 0.0734, 0.2303, 0.7789], ["O", 0.4294, 0.1456, 0.2074], ["O", 0.8135, 0.9141, 0.6491], ["Si", 0.2871, 0.0092, 0.8314], ["Si", 0.4833, 0.4724, 0.3138], ["O", 0.0378, 0.2089, 0.4381], ["O", 0.1119, 0.3559, 0.1093], ["Si", 0.5224, 0.0745, 0.7692], ["Si", 0.9396, 0.8422, 0.0413], ["Si", 0.1321, 0.2027, 0.8918], ["Si", 0.4768, 0.5947, 0.7781], ["O", 0.9238, 0.2303, 0.6221], ["Si", 0.7896, 0.7931, 0.2203], ["O", 0.6302, 0.7988, 0.6133], ["O", 0.226, 0.3377, 0.4042], ["Si", 0.9355, 0.1577, 0.5084], ["Si", 0.7592, 0.7916, 0.6427], ["Si", 0.0738, 0.6981, 0.8784], ["O", 0.3173, 0.7906, 0.206], ["Si", 0.1518, 0.8459, 0.6912], ["O", 0.0369, 0.1945, 0.9864], ["O", 0.2903, 0.6913, 0.0167], ["O", 0.5863, 0.1278, 0.8741], ["O", 0.8586, 0.2606, 0.8244], ["O", 0.2121, 0.7888, 0.584], ["O", 0.8469, 0.8117, 0.9496], ["O", 0.9622, 0.032, 0.5391], ["O", 0.3162, 0.4871, 0.548], ["O", 0.3558, 0.5686, 0.8364], ["O", 0.976, 0.6662, 0.402], ["O", 0.7512, 0.9193, 0.2083], ["O", 0.6192, 0.5267, 0.0615], ["O", 0.0597, 0.7857, 0.9886], ["Si", 0.8451, 0.6776, 0.4284], ["O", 0.2846, 0.9719, 0.5053], ["O", 0.7102, 0.6978, 0.1655], ["Y", 0.8268, 0.0822, 0.1347], ["O", 0.5065, 0.4621, 0.4435], ["O", 0.7174, 0.3992, 0.9109], ["O", 0.3282, 0.3055, 0.1149], ["O", 0.8248, 0.7165, 0.5539], ["O", 0.5599, 0.1439, 0.6628], ["O", 0.7474, 0.2096, 0.002], ["O", 0.5337, 0.824, 0.2681], ["O", 0.5509, 0.944, 0.7567], ["O", 0.9089, 0.3616, 0.0149], ["O", 0.4288, 0.1352, 0.4936], ["O", 0.3896, 0.085, 0.7863], ["O", 0.1948, 0.0884, 0.8883], ["O", 0.6953, 0.1419, 0.2793], ["Si", 0.4479, 0.2678, 0.1561], ["Si", 0.9969, 0.2858, 0.0806], ["O", 0.7851, 0.5576, 0.4096], ["O", 0.3221, 0.9219, 0.9176], ["O", 0.579, 0.5557, 0.2695], ["O", 0.4973, 0.3519, 0.248], ["Si", 0.9348, 0.9716, 0.6529], ["O", 0.5688, 0.5432, 0.8541], ["Si", 0.8301, 0.7063, 0.8668], ["Si", 0.8237, 0.4599, 0.3223], ["Si", 0.6184, 0.157, 0.9989], ["Si", 0.2059, 0.4488, 0.4851], ["O", 0.7651, 0.609, 0.9263], ["O", 0.7644, 0.7374, 0.7609], ["O", 0.4007, 0.9713, 0.2977], ["O", 0.4941, 0.7273, 0.7696], ["Si", 0.7254, 0.2207, 0.3843], ["O", 0.9503, 0.971, 0.0631], ["O", 0.274, 0.4868, 0.0288], ["Si", 0.5229, 0.829, 0.6899], ["Si", 0.3205, 0.848, 0.5281], ["O", 0.1225, 0.3774, 0.5676]]}, "run_times": ["r²SCAN and HSE06 on the channel in our DFT code, 2 runs (3 to 12 atoms): 22 to 28 s each on 16 vCPUs (AMD EPYC, Intel Xeon).", "melt, quench and vibrations of the glass with PET-MAD, 6 runs (115 atoms): 2,351 to 2,452 s each on 4 vCPUs (AMD EPYC).", "r²SCAN relaxation of the glass in our DFT code, 6 runs (115 atoms): 103 to 440 s each on 16 vCPUs (AMD EPYC).", "levels of the glass in our DFT code, once with HSE06 and twice with dielectric-dependent PBE0, 6 runs (115 atoms): 226 to 365 s each on 16 vCPUs (AMD EPYC).", "melt and quench of the film with PET-MAD, 16 runs (136 atoms): 874 to 1,687 s each on 4 vCPUs (AMD EPYC, Intel Xeon).", "relaxation of the sheet on the film with PET-MAD and D3, 16 runs (172 atoms): 528 to 1,140 s each on 4 vCPUs (AMD EPYC).", "r²SCAN+rVV10 relaxation of the stack in our DFT code, 16 runs (172 atoms): 67 to 149 s each on 16 vCPUs (AMD EPYC, Intel Xeon)."]}